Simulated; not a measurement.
{"formula": "Pd2Pt3Zn", "space_group": "Fddd", "property": "relaxed structure and formation energy", "method": {"name": "r²SCAN", "program": "dft", "known_error": "On alloys and other crystals with few anions or none in our tests, it missed measured formation enthalpies by 0.05 eV per atom and volumes by 1.5% on average. Its competing phases and elements may have used any of our builds. Put on one zero, their energies agreed within 0.13 meV per atom in nine of ten, but about one magnetic run in fifty ended in another state."}, "notes": ["A learned potential took the relaxation's first steps, and DFT finished it. No distortion of lower symmetry was looked for, except any that an order of spins or orbitals brings, so the crystal may be unstable against one.", "The values with spin–orbit coupling rest on a further run, with no atom moved. All the others leave it out.", "The hull is built from a list of measured and predicted phases of these elements, in the same method. Most of those were relaxed by a learned potential and then loosely by DFT, which in a few left the potential's cell as it was.", "In our tests the cohesive energies of 22 transition metals missed by 0.4 eV per atom on average, and a compound carries its elements' errors in proportion.", "The states at the Fermi level are averaged over about 0.1 eV.", "A label such as Pt1 counts that element's sites, in the structure's order.", "The formation energy is relative to fcc Pd (ferromagnetic in r²SCAN, unlike the real metal; the moments lower that metal by about 10 meV per Pd atom), fcc Pt and hcp Zn."], "caution": "Some of these results are doubtful; see the notes after them.", "values": {"formation_energy_eV_per_atom": -0.274, "energy_above_hull_meV_per_atom": 0, "cohesive_energy_eV_per_atom": 4.73, "band_gap_eV": 0.0, "states_at_fermi_level_per_eV_per_atom": 1.1, "unenhanced_sommerfeld_coefficient_mJ_per_K2_per_mol_of_atoms": 2.59, "density_g_per_cm3": 16.11, "volume_Å3_per_atom": 14.84, "magnetic_order": "none", "formation_energy_with_spin_orbit_eV_per_atom": -0.268, "band_gap_with_spin_orbit_eV": 0.0, "states_at_fermi_level_with_spin_orbit_per_eV_per_atom": 1.02, "dimensions_of_bonding": 3, "is_polar": false, "nearest_neighbours_Å": {"Pt–Pt": 2.73, "Pd–Pt": 2.74, "Pd–Zn": 2.74}, "neighbours": {"Pd": "7 Pt (2 at 2.74, 1 at 2.75 and 4 at 2.76 Å), 3 Zn (2 at 2.74 and 1 at 2.80 Å) and 2 Pd at 2.79 Å [cuboctahedron]", "Pt1": "4 Pd at 2.74 Å, 6 Pt (2 at 2.74 and 4 at 2.77 Å) and 2 Zn at 2.76 Å [cuboctahedron]", "Pt2": "5 Pt (2 at 2.73, 1 at 2.74 and 2 at 2.77 Å), 5 Pd (1 at 2.75 and 4 at 2.76 Å) and 2 Zn at 2.77 Å [cuboctahedron]", "Zn": "6 Pd (4 at 2.74 and 2 at 2.80 Å) and 6 Pt (2 at 2.76 and 4 at 2.77 Å) [cuboctahedron]"}, "lowest_mixture_of_other_formulas": [{"formula": "Pd2Pt5Zn", "space_group": "I4/mmm", "share_of_atoms": 0.8, "formation_energy_eV_per_atom": -0.222, "structure_is_from": "Alexandria"}, {"formula": "Pd2Zn", "space_group": "Pnma", "share_of_atoms": 0.2, "formation_energy_eV_per_atom": -0.48, "structure_is_from": "the Materials Project"}], "energy_above_that_mixture_meV_per_atom": -1}, "structure": {"origin_choice": 2, "cell": {"a": 5.522, "b": 7.771, "c": 16.596}, "sites": [["Pd", "16g", 0.125, 0.125, 0.456], ["Pt", "8a", 0.125, 0.125, 0.125], ["Pt", "16g", 0.125, 0.125, 0.2904], ["Zn", "8b", 0.125, 0.125, 0.625]], "relaxed_in": "r²SCAN", "before_relaxation": {"source": "a guess, made by putting other elements into another crystal's structure, and relaxing or resizing it with learned potentials", "space_group": "Fddd", "origin_choice": 2, "cell": {"a": 5.576, "b": 7.68, "c": 16.653}, "sites": [["Pd", "16g", 0.125, 0.125, 0.4547], ["Pt", "8a", 0.125, 0.125, 0.125], ["Pt", "16g", 0.125, 0.125, 0.291], ["Zn", "8b", 0.125, 0.125, 0.625]]}}, "notes_on_the_results": {"notes": ["Learned potentials relaxed some other structures of this formula and put them higher, and DFT didn't calculate them, so one may still be lower. The nearest is in space group C2/m, and is estimated to lie about 25 meV per atom higher.", "The relaxed crystal is itself among the listed phases, one built by analogy with a form of Pd₂Pt₃Cd.", "No lower state came from starting with parallel or opposed spins."]}, "run_times": {"relaxation_and_ground_state": ["The learned potential PET-MAD, first guess at the structure, which DFT may not use (12 atoms): 11 s on 4 vCPUs (AMD EPYC).", "r²SCAN single point, 15 runs (12 atoms): from 13 s (48 k-points, spin-polarised) to 40 s (189 k-points, spin-polarised, light settings) on 4 vCPUs (AMD EPYC), summing to 6.7 min.", "r²SCAN single point, 4 runs (spin-polarised, light settings): from 18 s (12 atoms, 189 k-points) to 42 s (24 atoms, 120 k-points) on 16 vCPUs (AMD EPYC), summing to 99 s.", "r²SCAN relaxation (12 atoms, 240 k-points, 6 steps): 19 s on 16 vCPUs (AMD EPYC).", "r²SCAN single point with band energies (12 atoms, 256 k-points, bands at 206 k-points): 13 s on 16 vCPUs (AMD EPYC).", "r²SCAN single point with density of states (12 atoms, 96 k-points, 768-point k-mesh for the density of states): 12 s on 16 vCPUs (AMD EPYC).", "r²SCAN+SOC single point with density of states (12 atoms, 96 k-points, 768-point k-mesh for the density of states): 34 s on 16 vCPUs (AMD EPYC).", "Together these used 75 vCPU-minutes."]}}